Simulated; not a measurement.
{"formula": "Ba2MgAl3Sn4", "space_group": "P-4m2", "property": "Mössbauer parameters", "of": {"nucleus": "119Sn"}, "method": {"name": "r²SCAN", "program": "dft", "known_error": "In our tests its isomer shifts missed 27 measured ones by 0.12 mm/s on average, and its splittings were typically a quarter off, and too large for tin(II)."}, "notes": ["The parameters are for atoms at rest. Velocities are for the γ ray of 23.87 keV. The splitting has the sign of eQVzz, for the excited level's tabulated quadrupole moment Q of −132 mb (Stone, IAEA, INDC(NDS)-0833, 2021). A site's number counts its element's sites in the structure's order.", "The isomer shift is against CaSnO₃ or SnO₂, from the density at the nucleus by a straight line that is fitted to the measured shifts of 27 sites. How well it ranks similar crystals hasn't been tested.", "Spin–orbit coupling is left out, which can move the gradients at and beside Sn. In our tests it moved some heavy elements' by next to nothing, and Bi's in Bi₂Se₃ by over half.", "Where the asymmetry is near 1, the signs and Vzz's axis say little."], "structure": {"cell": {"a": 5.07, "c": 10.88}, "sites": [["Ba", "2g", 0, 0.5, 0.2544], ["Mg", "1a", 0, 0, 0], ["Al", "1b", 0.5, 0.5, 0], ["Al", "2g", 0, 0.5, 0.617], ["Sn", "1c", 0.5, 0.5, 0.5], ["Sn", "1d", 0, 0, 0.5], ["Sn", "2g", 0, 0.5, 0.869]], "relaxed_in": "r²SCAN", "starting_structure": "a calculated one from the Alexandria database"}, "values": {"sites": {"Sn1": {"isomer_shift_mm_per_s": 2.25, "quadrupole_splitting_mm_per_s": 1.23, "Vzz_1e21_V_per_m2": -14.8, "asymmetry": 0, "Vzz_axis": "along c"}, "Sn2": {"isomer_shift_mm_per_s": 2.25, "quadrupole_splitting_mm_per_s": 1.29, "Vzz_1e21_V_per_m2": -15.6, "asymmetry": 0, "Vzz_axis": "along c"}, "Sn3": {"isomer_shift_mm_per_s": 1.81, "quadrupole_splitting_mm_per_s": 1.02, "Vzz_1e21_V_per_m2": -11.1, "asymmetry": 0.83, "Vzz_axis": "at right angles to c"}}, "mean_isomer_shift_mm_per_s": 2.03}, "ground_state": {"method": "r²SCAN", "program": "dft", "energy_above_hull_meV_per_atom": 52, "magnetic_order": "none"}, "notes_on_the_results": {"notes": ["By Löwdin's projections, Sn1's valence shell holds 1.38 s and 2.69 p electrons, of which the p orbital along the axis of Vzz holds 1.04 electrons, and the two across it 0.83 each on average; Sn2's valence shell holds 1.38 s and 2.71 p electrons, of which the p orbital along the axis of Vzz holds 1.05 electrons, and the two across it 0.83 each on average; Sn3's valence shell holds 1.36 s and 3.29 p electrons, of which the p orbital along the axis of Vzz holds 1.31 electrons, and the two across it 0.99 each on average. These counts move charge from anions to cations, so they compare only between sites with like neighbours, and to about 0.03 electron. In our tests such counts followed large changes of a gradient, but not always those of about 10%. In a few test crystals an s electron was worth about +3.6 mm/s of shift, and a p electron −0.4."]}, "run_times": {"this_property": ["r²SCAN single point with electric field gradients (10 atoms, 1,440 k-points): 22 s on 16 vCPUs (AMD EPYC).", "r²SCAN single point with electric field gradients (10 atoms, 648 k-points): 33 s on 4 vCPUs (AMD EPYC).", "r²SCAN single point (10 atoms, 294 k-points): 26 s on 4 vCPUs (AMD EPYC).", "Together these used 9.8 vCPU-minutes."]}}